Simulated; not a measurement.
{"formula": "C8H13N2O5P", "space_group": "Pc", "property": "band gap", "method": {"name": "HSE06, without phonons or spin–orbit coupling, but for the values that name the coupling", "program": "dft", "known_error": "In our tests on crystals other than halides to which it gave 4 to 6 eV, HSE06 missed 14 measured band gaps by 0.4 eV on average, nearly always too narrow, and 28 edges of absorption by as much, either way."}, "notes": ["Coordinates of k are in the reciprocal axes of the conventional cell."], "values": {"band_gap_eV": 4.41, "gap_type": "indirect", "valence_top_at": "zone-boundary point k = (0.5, 0, 0)", "conduction_bottom_at": "Γ", "least_direct_gap_eV": 4.76, "least_direct_gap_at": "zone-boundary point k = (0.5, 0, 0)", "band_gap_with_spin_orbit_eV": 4.41}, "structure": {"cell": {"a": 4.38, "b": 13.688, "c": 9.273, "beta": 113.52}, "sites": [["C", "2a", 0, 0.0186, 0], ["C", "2a", 0.023, 0.3987, 0.3413], ["C", "2a", 0.0252, 0.198, 0.9799], ["C", "2a", 0.2006, 0.1058, 0.9795], ["C", "2a", 0.3347, 0.3664, 0.8025], ["C", "2a", 0.6365, 0.3146, 0.9089], ["C", "2a", 0.8306, 0.4095, 0.1678], ["C", "2a", 0.8615, 0.3351, 0.0604], ["H", "2a", 0.2305, 0.0993, 0.8682], ["H", "2a", 0.1721, 0.3168, 0.7125], ["H", "2a", 0.2027, 0.3985, 0.8686], ["H", "2a", 0.2881, 0.4115, 0.3728], ["H", "2a", 0.3218, 0.1954, 0.2919], ["H", "2a", 0.4471, 0.1085, 0.0757], ["H", "2a", 0.4048, 0.4263, 0.7435], ["H", "2a", 0.6242, 0.1895, 0.7613], ["H", "2a", 0.753, 0.017, 0.9037], ["H", "2a", 0.783, 0.1451, 0.5688], ["H", "2a", 0.9302, 0.4516, 0.4018], ["H", "2a", 0.9712, 0.0259, 0.1112], ["H", "2a", 0.997, 0.3248, 0.3792], ["P", "2a", 0.1851, 0.0982, 0.4976], ["O", "2a", 0.1861, 0.1146, 0.3369], ["O", "2a", 0.3753, 0.255, 0.2324], ["O", "2a", 0.5323, 0.1049, 0.6297], ["O", "2a", 0.634, 0.4766, 0.1109], ["O", "2a", 0.9541, 0.1746, 0.5326], ["N", "2a", 0.0984, 0.2609, 0.0984], ["N", "2a", 0.7429, 0.2303, 0.8649]], "relaxed_in": "r²SCAN+rVV10", "starting_structure": "a measured one from the Crystallography Open Database"}, "ground_state": {"method": "r²SCAN+rVV10", "program": "dft", "energy_above_hull_meV_per_atom": 235, "band_gap_eV": 3.48, "magnetic_order": "none"}, "notes_on_the_results": {"notes": ["Spin–orbit coupling doesn't change the gap in r²SCAN on this structure, and so is taken not to change HSE06's.", "The remaining notes are on the crystal's structure and ground state.", "Its volume ends 5% smaller than in the measured structure from which it began. The calculation leaves out thermal and zero-point expansion."]}, "run_times": {"this_property": ["HSE06 single point with band energies (58 atoms, 12 k-points, bands at 7 k-points): 36 s on 16 vCPUs (AMD EPYC).", "r²SCAN single point, 2 runs (58 atoms): 10 s (20 k-points) and 22 s (84 k-points) on 16 vCPUs (AMD EPYC).", "r²SCAN single point with band energies, 2 runs (58 atoms, 20 k-points): 22 s (bands at 28 k-points) and 34 s (bands at 91 k-points) on 16 vCPUs (AMD EPYC).", "r²SCAN+SOC single point with band energies (58 atoms, 20 k-points, with a search for the band edges over many further k-points): 98 s on 16 vCPUs (AMD EPYC).", "Together these used 59 vCPU-minutes.", "Of these, the runs added for a study of the band edges with spin–orbit coupling (methods run: r²SCAN, r²SCAN+SOC) used 50 vCPU-minutes.", "A calculation may also rest on runs that weren't added for it."]}}